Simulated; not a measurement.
{"molecule": "TiCl4(PH3)", "what": "How tetrachloro(phosphine)titanium ionises, takes up an electron and breaks into ions, in the gas", "formula": "H3Cl4PTi", "ligands": {"PH3": "phosphine"}, "about": "Each species is calculated as one molecule in vacuum, in its lowest form found. Molecules are chosen to fill series, and some have never been made.", "series": ["The ions of MCl4(PH3), in the gas", "The ions of TiCl4L (L neutral), in the gas", "Ions by the loss of Cl from MCl4(PH3), in the gas", "Ions by the loss of Cl from TiCl4L (L neutral), in the gas", "Ions by the loss of PH3 from MCl4(PH3), in the gas", "Ions by the loss of L from TiCl4L (L neutral), in the gas"], "method": {"program": "PySCF 2.15.1, with density fitting. Our own code converges most of its orbitals, by direct minimisation, moves the atoms, and does some of its sums in a faster order.", "structures": "Relaxed in ωB97X-D3(BJ) and def2-TZVP (def2-SVP on C and H past 12 atoms), with core potentials beyond Kr, and with diffuse s and p functions for an anion. Differences of its forces gave the harmonic vibrations. Hirshfeld's charges and spins rest on spherical, spin-restricted Hartree–Fock atoms in their ground configurations, with fractional fillings.", "search": "A neutral's shapes, conformers and spins were searched with the learned potential OrbMol-v2, and then with DFT. Each ion was relaxed in its likely spins, first in def2-SVP, from the neutral's structure, from forms that the potential proposed and, with up to 8 atoms, from stretched and bent ones. It's the lowest form that any start reached, even if its bonds changed. Other isomers weren't searched for, and may lie lower. A second search for TiCl4(PH3)⁻ started with a neutral ligand pulled off. For TiCl4(PH3)⁺, a low form with other bonds that the search had passed over was then tried in ωB97M-V. Whatever its spin, such a further form is given only if, with the shared terms, it's over 0.05 eV below the first in ωB97M-V, and below it in another functional too.", "energies": "Differences of single points on those structures, with all electrons and scalar relativity (X2C), in x2c-TZVPPall with diffuse s, p and d functions (on H, x2c-TZVPall with a diffuse s). Each electronic state is the lowest found in ωB97X-D3(BJ), and the other methods start from it. Open shells are unrestricted, and so is a singlet where that was found to lower it. The main method is ωB97M-V, whose VV10 term is added after convergence, and B2GP-PLYP is a double hybrid. Each species has the spin that is lowest in ωB97M-V, unless all three other functionals put another lower. PBE0, and r²SCAN more so, tend to spread a hole or an extra electron too widely, which makes such ions too stable. An anion counts only if it holds its electron, in ωB97M-V and at its own structure, since the energy of one that doesn't depends on the basis.", "CCSD(T)": "On BHandHLYP's determinant of the same state, in x2c-QZVPPall with diffuse s to f functions (on H, x2c-TZVPPall with diffuse s and p). The empty orbitals are cut to the natural ones with fillings over about 10⁻⁴, and MP2 adds the rest. The valence is correlated, with the outer core of groups 1 to 12 and the filled d shell of groups 13 and 14. It isn't extrapolated to a complete basis.", "shared_terms": "Every method's value includes the same spin–orbit shift, from two-component X2C with Boettger's screening, in a split-valence basis, with 30% exact and 70% non-collinear Slater exchange, whose spin part is scaled where a transition metal's spin would otherwise change. In tests that scaling itself lowered a state by up to 0.14 eV (2% of an ionisation energy), and which states had it isn't recorded. The shift can also miss much of a degenerate level's lowering, which matters most in small radicals of heavy metals. Adiabatic values and thresholds are for 0 K, with the same unscaled zero-point energies. Vertical ones have none. An affinity is positive where the anion lies below the neutral.", "neutrals_whose_search_was_refined_in_PBE0-D3(BJ)_in_dft": ["TiCl4(PH3)", "TiCl4", "PH3"]}, "checks_against_measurements": ["On 24 measured vertical ionisation energies of transition metals' compounds (d⁰ and d¹⁰ halides and oxides, metallocenes and two carbonyls), ωB97M-V is off by a mean of 0.22 eV (2.3%), which passes the limit of 5% that was set beforehand, as do its trends. It had no case like this one, so this counts as unchecked.", "On 23 measured adiabatic ionisation energies of transition metals' compounds (small oxides, carbonyls, Cp compounds and three monofluorides), ωB97M-V is off by a mean of 0.22 eV (2.9%), which passes the limit of 5% that was set beforehand, as do its trends. It had no case like this one, so this counts as unchecked.", "On 36 measured adiabatic electron affinities of transition metals' compounds (mostly oxides and carbonyls, with only two halides), ωB97M-V is off by a mean of 0.20 eV (9.8%), which passes the limit of 12% that was set beforehand, as do its trends. It had no case like this one, so this counts as unchecked.", "On 14 measured vertical detachment energies (two thirds of them of metal halides' closed-shell anions), ωB97M-V is off by a mean of 0.13 eV (2.7%), but that is too few to judge. It gave no value for 1 more. Its mean signed error is -2.0%, and its largest is 0.22 eV. Its differences between related molecules are 17% off, and 5 of the 5 that are clearly not zero have the right sign. The other methods' mean errors are PBE0-D3(BJ) 11.1% on 14, r²SCAN-D4 15.0% on 14, B2GP-PLYP-D3(BJ) 5.4% on 14, CCSD(T) 1.2% on 14.", "On 16 measured thresholds of dissociative ionisation (of halomethanes, three hydrides and three carbonyls), ωB97M-V is off by a mean of 0.25 eV (2.1%), which passes the limit of 3% that was set beforehand, as do its trends. It had no case like this one, so this counts as unchecked.", "Vertical affinities and the other thresholds have no check of their own."], "check_of_the_search": "120 of these molecules, of up to 25 atoms, were drawn at random and calculated again from other starts, with twice the search. Of 63 main-group ones, 59 kept their ionisation energies and adiabatic affinity within 0.05 eV (about 0.5% of an ionisation energy), and in 1 a value changed by over 0.2 eV or only one search found the ion. Of 57 with a transition metal, 54 kept their ionisation energies and adiabatic affinity within 0.05 eV (about 0.5% of an ionisation energy), and in none a value changed by over 0.2 eV or only one search found the ion.", "check_in_a_second_code": "Psi4 1.11 repeated ωB97M-V's single points for 56 small molecules drawn at random, from its own first guess and with no search for the electronic state. Of 99 adiabatic ionisation energies and affinities, 88 agree within 0.02 eV (about 0.2% of an ionisation energy, or 1% of an affinity), and 9 differ by over 0.1 eV. In 8 of those Psi4's total energies are the higher, as they would be if it stopped in a higher state. The median difference is 0.3 meV. ", "doubts": ["Some of these results are doubtful; see the notes after them."], "ionisation": {"vertical_ionisation_energy": {"eV": {"ωB97M-V": 10.17, "PBE0-D3(BJ)": 9.87, "r²SCAN-D4": 9.66, "B2GP-PLYP-D3(BJ)": 10.02, "CCSD(T)": 10.2}, "agreement": "They agree on its sign, and span 0.54 eV (5% of ωB97M-V's).", "of_which_eV": {"spin–orbit": 0.0}}, "adiabatic_ionisation_energy": {"the_ion_is": "rearranged", "eV": {"ωB97M-V": 9.32, "PBE0-D3(BJ)": 9.22, "r²SCAN-D4": 9.11, "B2GP-PLYP-D3(BJ)": 9.3, "CCSD(T)": 9.39}, "agreement": "They agree on its sign, and span 0.28 eV (3% of ωB97M-V's).", "of_which_eV": {"zero-point": -0.03, "spin–orbit": 0.0}}, "the_ion's_relaxation_from_the_neutral's_structure_in_ωB97M-V_eV": -0.82, "the_orbital_that_is_emptied_in_ωB97M-V": {"percent_on": {"Cl 3p": 55, "P 3p": 31, "P 3s": 8, "H 1s": 4}, "rms_radius_Å": 2.4, "without_that_electron_it_is_a": "doublet"}, "notes": ["TiCl4(PH3)⁺ has 1 stretched or broken Ti–P bond (3.79 Å). Without the long bond, its pieces are TiCl4 (Hirshfeld charge +0.37) and PH3 (Hirshfeld charge +0.63). They share the spin, and are closest at Cl and P (2.65 Å). DFT tends to favour such a sharing of the charge falsely.", "A spectrum is unlikely to show the adiabatic value, since that form is so unlike the neutral, and a barrier may lie between them.", "In ωB97M-V a doublet form of TiCl4(PH3)⁺ with the neutral's bonds lies 0.15 eV higher at 0 K, and gives an ionisation energy of 9.46 eV."]}, "attachment": {"vertical_electron_affinity": {"eV": {"ωB97M-V": 2.51, "PBE0-D3(BJ)": 2.25, "r²SCAN-D4": 1.88, "B2GP-PLYP-D3(BJ)": 2.05, "CCSD(T)": 2.19}, "agreement": "They agree on its sign, and span 0.63 eV (25% of ωB97M-V's).", "of_which_eV": {"spin–orbit": 0.0}}, "adiabatic_electron_affinity": {"the_ion_is": "loosely held pieces", "eV": {"ωB97M-V": 3.12, "PBE0-D3(BJ)": 2.75, "r²SCAN-D4": 2.42, "B2GP-PLYP-D3(BJ)": 2.52, "CCSD(T)": 2.7}, "agreement": "They agree on its sign, and span 0.70 eV (22% of ωB97M-V's).", "of_which_eV": {"zero-point": 0.09, "spin–orbit": 0.0}}, "anion's_vertical_detachment_energy": {"the_ion_is": "loosely held pieces", "eV": {"ωB97M-V": 3.63, "PBE0-D3(BJ)": 3.35, "r²SCAN-D4": 2.87, "B2GP-PLYP-D3(BJ)": 3.1, "CCSD(T)": 3.23}, "agreement": "They agree on its sign, and span 0.76 eV (21% of ωB97M-V's).", "of_which_eV": {"spin–orbit": 0.0}}, "the_ion's_relaxation_from_the_neutral's_structure_in_ωB97M-V_eV": -0.52, "the_extra_electron's_orbital_in_the_relaxed_anion_in_ωB97M-V": {"percent_on": {"Ti 3d": 72, "Cl 3p": 19, "beyond the free atoms' filled and partly filled shells": 8}, "rms_radius_Å": 1.3, "without_that_electron_it_is_a": "singlet"}, "notes": ["TiCl4(PH3)⁻ has 1 stretched or broken Ti–P bond (4.20 Å). Without the long bond, its pieces are TiCl4 (Hirshfeld charge -0.96) and PH3 (Hirshfeld charge -0.04).", "A spectrum is unlikely to show the adiabatic value, since that form is so unlike the neutral, and a barrier may lie between them."]}, "breaking": {"a_threshold_is": "The least energy that an electron has to bring, for two parts at rest in their lowest forms. An ion can appear later than that, since no barrier or rate of breaking is calculated, and attachment happens only at the molecule's resonances, which aren't calculated either. A negative threshold means that the step gives out energy. To break a bond into neutrals or an ion pair, an electron usually has to excite the molecule first, which can take several eV more than the energy given. Only the breaks that are listed were calculated, and another, such as one within a ligand or the loss of H2 or HX, may need less.", "breaks": [{"parts": [{"species": "TiCl3(PH3)", "name": "trichloro(phosphine)titanium", "spins": {"TiCl3(PH3)": "doublet", "TiCl3(PH3)⁺": "singlet", "TiCl3(PH3)⁻": "triplet"}, "in_ωB97M-V_eV": {"adiabatic ionisation energy": 7.71, "adiabatic electron affinity": 2.01}}, {"species": "Cl", "name": "chlorine atom", "spins": {"Cl": "doublet", "Cl⁺": "triplet", "Cl⁻": "singlet"}, "in_ωB97M-V_eV": {"adiabatic ionisation energy": 12.99, "adiabatic electron affinity": 3.59}}], "thresholds": [{"bond dissociation energy at 0 K": "TiCl4(PH3) → TiCl3(PH3) + Cl", "eV": {"ωB97M-V": 3.05, "PBE0-D3(BJ)": 3.27, "r²SCAN-D4": 3.65, "B2GP-PLYP-D3(BJ)": 3.48, "CCSD(T)": 3.41}, "agreement": "They agree on its sign, and span 0.60 eV (20% of ωB97M-V's).", "of_which_eV": {"zero-point": -0.07, "spin–orbit": -0.04}}, {"dissociative ionisation": "e⁻ + TiCl4(PH3) → TiCl3(PH3)⁺ + Cl + 2 e⁻", "eV": {"ωB97M-V": 10.76, "PBE0-D3(BJ)": 10.76, "r²SCAN-D4": 10.81, "B2GP-PLYP-D3(BJ)": 10.7, "CCSD(T)": 10.75}, "agreement": "They agree on its sign, and span 0.11 eV (1% of ωB97M-V's).", "of_which_eV": {"zero-point": -0.03, "spin–orbit": -0.04}, "dissociation_energy_of_TiCl4(PH3)⁺_into_these_in_ωB97M-V_eV": 1.45}, {"dissociative ionisation": "e⁻ + TiCl4(PH3) → TiCl3(PH3) + Cl⁺ + 2 e⁻", "eV": {"ωB97M-V": 16.04, "PBE0-D3(BJ)": 16.25, "r²SCAN-D4": 16.68, "B2GP-PLYP-D3(BJ)": 16.37, "CCSD(T)": 16.31}, "agreement": "They agree on its sign, and span 0.64 eV (4% of ωB97M-V's).", "of_which_eV": {"zero-point": -0.07, "spin–orbit": -0.01}, "dissociation_energy_of_TiCl4(PH3)⁺_into_these_in_ωB97M-V_eV": 6.72}, {"dissociative attachment": "e⁻ + TiCl4(PH3) → TiCl3(PH3)⁻ + Cl", "eV": {"ωB97M-V": 1.04, "PBE0-D3(BJ)": 1.39, "r²SCAN-D4": 1.82, "B2GP-PLYP-D3(BJ)": 1.71, "CCSD(T)": 1.64}, "agreement": "They agree on its sign, and span 0.78 eV (75% of ωB97M-V's).", "of_which_eV": {"zero-point": -0.1, "spin–orbit": -0.04}, "dissociation_energy_of_TiCl4(PH3)⁻_into_these_in_ωB97M-V_eV": 4.15}, {"dissociative attachment": "e⁻ + TiCl4(PH3) → TiCl3(PH3) + Cl⁻", "eV": {"ωB97M-V": -0.54, "PBE0-D3(BJ)": -0.25, "r²SCAN-D4": 0.08, "B2GP-PLYP-D3(BJ)": -0.03, "CCSD(T)": -0.11}, "agreement": "They disagree on its sign, and span 0.62 eV (115% of ωB97M-V's).", "of_which_eV": {"zero-point": -0.07, "spin–orbit": 0.0}, "dissociation_energy_of_TiCl4(PH3)⁻_into_these_in_ωB97M-V_eV": 2.58}, {"ion pair": "e⁻ + TiCl4(PH3) → TiCl3(PH3)⁺ + Cl⁻ + e⁻", "eV": {"ωB97M-V": 7.18, "PBE0-D3(BJ)": 7.24, "r²SCAN-D4": 7.24, "B2GP-PLYP-D3(BJ)": 7.19, "CCSD(T)": 7.22}, "agreement": "They agree on its sign, and span 0.06 eV (1% of ωB97M-V's).", "of_which_eV": {"zero-point": -0.03, "spin–orbit": 0.0}}]}, {"parts": [{"species": "TiCl4", "name": "titanium tetrachloride", "spins": {"TiCl4": "singlet", "TiCl4⁺": "doublet", "TiCl4⁻": "doublet"}, "in_ωB97M-V_eV": {"adiabatic ionisation energy": 11.32, "adiabatic electron affinity": 3.11}}, {"species": "PH3", "name": "phosphine", "spins": {"PH3": "singlet", "PH3⁺": "doublet"}, "in_ωB97M-V_eV": {"adiabatic ionisation energy": 9.85}, "notes": ["No form of PH3⁻ was found that holds its electron and lies less than 1 eV above PH3, in ωB97X-D3(BJ) and without zero-point energy."]}], "thresholds": [{"bond dissociation energy at 0 K": "TiCl4(PH3) → TiCl4 + PH3", "eV": {"ωB97M-V": 0.12, "PBE0-D3(BJ)": 0.24, "r²SCAN-D4": 0.16, "B2GP-PLYP-D3(BJ)": 0.25, "CCSD(T)": 0.15}, "agreement": "They agree on its sign, and span 0.13 eV (108% of ωB97M-V's).", "of_which_eV": {"zero-point": -0.09, "spin–orbit": 0.0}}, {"dissociative ionisation": "e⁻ + TiCl4(PH3) → TiCl4⁺ + PH3 + 2 e⁻", "eV": {"ωB97M-V": 11.44, "PBE0-D3(BJ)": 11.39, "r²SCAN-D4": 11.27, "B2GP-PLYP-D3(BJ)": 11.53, "CCSD(T)": 11.54}, "agreement": "They agree on its sign, and span 0.27 eV (2% of ωB97M-V's).", "of_which_eV": {"zero-point": -0.1, "spin–orbit": 0.0}, "dissociation_energy_of_TiCl4(PH3)⁺_into_these_in_ωB97M-V_eV": 2.12}, {"dissociative ionisation": "e⁻ + TiCl4(PH3) → TiCl4 + PH3⁺ + 2 e⁻", "eV": {"ωB97M-V": 9.96, "PBE0-D3(BJ)": 9.96, "r²SCAN-D4": 9.83, "B2GP-PLYP-D3(BJ)": 9.93, "CCSD(T)": 9.96}, "agreement": "They agree on its sign, and span 0.13 eV (1% of ωB97M-V's).", "of_which_eV": {"zero-point": -0.1, "spin–orbit": 0.0}, "dissociation_energy_of_TiCl4(PH3)⁺_into_these_in_ωB97M-V_eV": 0.65}, {"dissociative attachment": "e⁻ + TiCl4(PH3) → TiCl4⁻ + PH3", "eV": {"ωB97M-V": -2.99, "PBE0-D3(BJ)": -2.59, "r²SCAN-D4": -2.29, "B2GP-PLYP-D3(BJ)": -2.39, "CCSD(T)": -2.58}, "agreement": "They agree on its sign, and span 0.70 eV (23% of ωB97M-V's).", "of_which_eV": {"zero-point": -0.12, "spin–orbit": 0.0}, "dissociation_energy_of_TiCl4(PH3)⁻_into_these_in_ωB97M-V_eV": 0.13}, {"ion pair": "e⁻ + TiCl4(PH3) → TiCl4⁻ + PH3⁺ + e⁻", "eV": {"ωB97M-V": 6.86, "PBE0-D3(BJ)": 7.13, "r²SCAN-D4": 7.39, "B2GP-PLYP-D3(BJ)": 7.29, "CCSD(T)": 7.24}, "agreement": "They agree on its sign, and span 0.53 eV (8% of ωB97M-V's).", "of_which_eV": {"zero-point": -0.14, "spin–orbit": 0.0}}]}], "notes": ["In ωB97M-V the lowest dissociative ionisation here is e⁻ + TiCl4(PH3) → TiCl4 + PH3⁺ + 2 e⁻, at 9.96 eV. It's the lowest in the other methods too.", "In ωB97M-V the lowest dissociative attachment here is e⁻ + TiCl4(PH3) → TiCl4⁻ + PH3, at -2.99 eV. It's the lowest in the other methods too."]}, "structures": [{"species": "TiCl4(PH3)", "spin": "singlet", "in_ωB97X-D3(BJ)": {"parts": [{"part": "Ti", "count": 1, "Hirshfeld_charge_e": 0.34}, {"part": "Cl", "count": 1, "distances_Å": {"Ti–Cl": 2.19}, "Hirshfeld_charge_e": -0.15}, {"part": "Cl", "count": 3, "distances_Å": {"Ti–Cl": 2.202}, "Hirshfeld_charge_e": -0.14}, {"part": "PH3", "count": 1, "distances_Å": {"Ti–P": 2.623}, "Hirshfeld_charge_e": 0.23}], "angles_degrees": {"Cl–Ti–Cl": [99, 117, 118], "Cl–Ti–P": [81, 180]}, "zero_point_energy_eV": 0.915, "atoms_Å": "Ti 0.000 0.000 0.000; Cl -0.368 2.151 0.182; Cl -1.539 -0.497 -1.495; Cl -0.376 -0.600 2.085; Cl 2.095 0.053 -0.677; P 0.435 -2.578 -0.218; H -0.621 -3.446 0.105; H 1.461 -3.139 0.560; H 0.785 -3.077 -1.483"}}, {"species": "TiCl4(PH3)⁺", "spin": "doublet", "⟨S²⟩_in_ωB97M-V": 0.75, "starts_relaxed": {"by the learned potential": 17, "by DFT": 3}, "in_ωB97X-D3(BJ)": {"parts": [{"part": "Ti", "count": 1, "Hirshfeld_charge_e": 0.46, "Hirshfeld_spin": 0.04}, {"part": "Cl", "count": 2, "distances_Å": {"Ti–Cl": 2.118}, "Hirshfeld_charge_e": -0.01, "Hirshfeld_spin": 0.0}, {"part": "Cl", "count": 1, "distances_Å": {"Ti–Cl": 2.161}, "Hirshfeld_charge_e": -0.06, "Hirshfeld_spin": 0.01}, {"part": "Cl", "count": 1, "distances_Å": {"Ti–Cl": 2.263}, "Hirshfeld_charge_e": -0.01, "Hirshfeld_spin": 0.22}, {"part": "PH3", "count": 1, "distances_Å": {"Ti–P": 3.787}, "Hirshfeld_charge_e": 0.63, "Hirshfeld_spin": 0.73}], "angles_degrees": {"Cl–Ti–Cl": [103, 109, 110, 111, 112], "Cl–Ti–P": [44, 60, 117, 131]}, "zero_point_energy_eV": 0.884, "atoms_Å": "Ti 0.000 0.000 0.000; Cl 1.058 1.780 0.446; Cl -2.084 0.348 -0.166; Cl 0.410 -1.553 1.445; Cl 0.773 -0.887 -1.933; P 1.249 -3.381 -1.159; H 0.624 -4.414 -0.439; H 2.470 -3.117 -0.533; H 1.537 -3.884 -2.434"}}, {"species": "TiCl4(PH3)⁻", "spin": "doublet", "⟨S²⟩_in_ωB97M-V": 0.75, "starts_relaxed": {"by the learned potential": 17, "by DFT": 5}, "in_ωB97X-D3(BJ)": {"parts": [{"part": "Ti", "count": 1, "Hirshfeld_charge_e": 0.26, "Hirshfeld_spin": 0.89}, {"part": "Cl", "count": 4, "distances_Å": {"Ti–Cl": 2.277}, "Hirshfeld_charge_e": -0.31, "Hirshfeld_spin": 0.03}, {"part": "PH3", "count": 1, "distances_Å": {"Ti–P": 4.196}, "Hirshfeld_charge_e": -0.04, "Hirshfeld_spin": 0.0}], "angles_degrees": {"Cl–Ti–Cl": [105, 106, 111, 112], "Cl–Ti–P": [71, 176]}, "zero_point_energy_eV": 0.82, "atoms_Å": "Ti 0.000 0.000 0.000; Cl -0.450 2.225 0.174; Cl -1.591 -0.818 -1.415; Cl -0.072 -1.024 2.037; Cl 2.109 -0.355 -0.791; P 0.587 -4.125 -0.497; H -0.619 -3.578 -0.006; H 0.680 -3.210 -1.569; H 1.401 -3.354 0.361"}}], "notes_on_the_results": {"doubts": ["ωB97M-V is 0.60 eV from CCSD(T) for e⁻ + TiCl4(PH3) → TiCl3(PH3)⁻ + Cl (and over 0.35 eV for the anion's vertical detachment energy, the adiabatic electron affinity and 4 more thresholds), so the main value is unsure.", "CCSD(T) is unsure, since its triples move it by 0.96 eV for e⁻ + TiCl4(PH3) → TiCl3(PH3)⁻ + Cl (and over 0.6 eV for the vertical electron affinity, the adiabatic electron affinity, the anion's vertical detachment energy and 5 more thresholds)."]}, "run_times": ["ωB97X-D3(BJ) relaxations of a neutral species, with its vibrations, and its single points in four functionals and with spin–orbit coupling, and its ions at that structure, its Hartree–Fock orbitals and its dipole in small fields, in PySCF (9 atoms): 1,034 s on 8 vCPUs (AMD EPYC).", "CCSD(T) in a quadruple-zeta basis, in PySCF, 6 runs (9 atoms): 753 to 6,397 s each on 32 vCPUs (AMD EPYC, Intel Xeon).", "search over the ions' shapes, conformers and spins, with the learned potential OrbMol-v2, 4 runs (4 to 9 atoms): 14 to 46 s each on 4 vCPUs (AMD EPYC).", "ωB97X-D3(BJ) relaxations of a cation, with its vibrations, and its single points in four functionals and with spin–orbit coupling, in PySCF (9 atoms): 1,344 s on 8 vCPUs (AMD EPYC).", "ωB97X-D3(BJ) relaxations of an anion, with its vibrations, and its single points in four functionals and with spin–orbit coupling, in PySCF (9 atoms): 1,318 s on 8 vCPUs (AMD EPYC).", "ωB97X-D3(BJ) relaxations of an anion, with its vibrations, and its single points in four functionals and with spin–orbit coupling, in PySCF (9 atoms): 939 s on 16 vCPUs (AMD EPYC).", "ωB97X-D3(BJ) relaxations of a cation, with its vibrations, and its single points in four functionals and with spin–orbit coupling, in PySCF, 5 runs (1 to 9 atoms): 14 to 941 s each on 4 vCPUs (AMD EPYC).", "search over shapes, conformers and spins, with the learned potential OrbMol-v2 (8 atoms): 16 s on 4 vCPUs (Intel Xeon).", "ωB97X-D3(BJ) relaxations of a neutral species, with its vibrations, and its single points in four functionals and with spin–orbit coupling, and its ions at that structure, its Hartree–Fock orbitals and its dipole in small fields, in PySCF, 4 runs (1 to 8 atoms): 20 to 2,070 s each on 4 vCPUs (AMD EPYC, Intel Xeon).", "CCSD(T) in a quadruple-zeta basis, in PySCF, 12 runs (5 to 8 atoms): 244 to 3,996 s each on 16 vCPUs (AMD EPYC, Intel Xeon).", "ωB97X-D3(BJ) relaxations of an anion, with its vibrations, and its single points in four functionals and with spin–orbit coupling, in PySCF, 3 runs (1 to 8 atoms): 13 to 2,963 s each on 4 vCPUs (AMD EPYC).", "CCSD(T) in a quadruple-zeta basis, in PySCF, 5 runs (1 to 4 atoms): 6 to 10 s each on 4 vCPUs (AMD EPYC).", "ωB97X-D3(BJ) relaxations of an anion, in PySCF (4 atoms): 18 s on 4 vCPUs (AMD EPYC)."]}